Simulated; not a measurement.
{"formula": "CuAlSiSe4", "space_group": "I-4", "property": "effective masses", "method": {"name": "r²SCAN without spin–orbit coupling or phonons, as the bare bands' conductivity masses, averaged over each edge's carriers at 300 K", "program": "The DFT code and BoltzTraP2 26.3.1", "known_error": "In our tests against HSE06 with spin–orbit coupling, r²SCAN's mean masses were 8% off for the electrons of 12 semiconductors and 13% off for the holes of nine, which were mostly too light."}, "notes": ["A carrier's mass is the harmonic mean over directions.", "The distance to the next band is the least at one k-point, among the states within 0.1 eV of the edge.", "Coordinates of k are in the reciprocal axes of the conventional cell.", "The remaining notes are on the crystal's structure and ground state.", "r²SCAN puts Cu's and Ag's filled d levels too high, so such a compound's gap is typically 0.6 to 1.1 eV too narrow, and can close."], "caution": "Some of these results are doubtful; see the notes after them.", "values": {"electron_mass_mₑ": 0.95, "electron_masses_by_direction_mₑ": {"in the ab plane": 1.3, "along c": 0.6}, "electron_density_of_states_mass_mₑ": 2.0, "effective_density_of_conduction_states_at_300_K_per_cm3": 7.2e+19, "conduction_bottom_at": "near k = (0.02, 0.1, 1)", "distance_to_the_next_conduction_band_eV": 0.1, "hole_mass_mₑ": 1.8, "hole_masses_by_direction_mₑ": {"in the ab plane": 2.0, "along c": 1.6}, "hole_density_of_states_mass_mₑ": 7.2, "effective_density_of_valence_states_at_300_K_per_cm3": 4.8e+20, "valence_top_at": "zone-boundary point k = (0.5, 0.5, 0)", "distance_to_the_next_valence_band_eV": 0.0}, "structure": {"cell": {"a": 5.627, "c": 10.281}, "sites": [["Cu", "2a", 0, 0, 0], ["Al", "2b", 0, 0, 0.5], ["Si", "2c", 0, 0.5, 0.25], ["Se", "8g", 0.2443, 0.2537, 0.367]], "relaxed_in": "r²SCAN", "starting_structure": "a calculated one, made by putting other elements into a structure from the Materials Project or the Crystallography Open Database and relaxing it with the learned potential PET-OMat"}, "ground_state": {"method": "r²SCAN", "program": "dft", "energy_above_hull_meV_per_atom": 9, "magnetic_order": "none"}, "notes_on_the_results": {"notes": ["With spin–orbit coupling the valence top is at Γ, so the holes' masses may differ from these."]}, "run_times": {"this_property": ["r²SCAN single point with band energies, 3 runs (7 atoms, 4×4×4 k-mesh): from 6 s (bands at 1 k-point) to 13 s (bands at 67 k-points) on 4 vCPUs (AMD EPYC), summing to 31 s.", "r²SCAN single point with band energies, 4 runs (7 atoms, 4×4×4 k-mesh): from 10 s to 14 s (both of those: bands at 320 k-points) on 16 vCPUs (AMD EPYC), summing to 49 s.", "BoltzTraP2, band interpolation and Boltzmann transport (7 atoms, 6 bands, 665 irreducible k-points): 48 s on 4 vCPUs (AMD EPYC).", "Together these used 18 vCPU-minutes."]}}